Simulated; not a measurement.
{"formula": "Y3Mn2Co7", "space_group": "R-3m", "property": "magnetic moments under pressure", "method": {"name": "r²SCAN, from cells of slightly less and more volume with the shape and atoms relaxed, at 0 K", "program": "dft", "known_error": "In our tests of r²SCAN on three strongly magnetic metals, the net moment's fall with pressure was within 12% of the measured one in two of them, but three times too small in YFe₂, and in 29 crystals whose d ln m/d ln V was 1 or more, another meta-GGA found no magnetic order in half, and typically differed by a factor of two in the rest."}, "notes": ["The remaining notes are on the crystal's structure and ground state.", "r²SCAN puts the magnetic metals Cr, Fe and Co too low in energy beside many of their compounds, so one that has been made can seem unstable, most of all where that element is among its competing phases.", "r²SCAN can give a metal moments that are too large, or that the real one lacks, and can choose the wrong order."], "structure": {"cell": {"a": 5.138, "c": 23.871}, "sites": [["Y", "3a", 0, 0, 0], ["Y", "6c", 0, 0, 0.1406], ["Mn", "6c", 0, 0, 0.3326], ["Co", "3b", 0, 0, 0.5], ["Co", "18h", 0.1677, 0.8323, 0.2487]], "relaxed_in": "r²SCAN", "starting_structure": "a calculated one from the Alexandria database"}, "values": {"log_moment_slope_with_log_volume": 0.76, "hydrostatic_bulk_modulus_GPa": 118}, "ground_state": {"method": "r²SCAN", "program": "dft", "energy_above_hull_meV_per_atom": 35, "magnetic_order": "ferromagnetic"}, "notes_on_the_results": {"notes": ["With 2% less and more volume (steps of 0.02 in ln V), and the shape and atoms relaxed, in the same magnetic order, the pressure changes by +2.47 and −2.27 GPa, which is a bulk modulus of 118 GPa. Each 1% of volume changes a by 0.36% and c by 0.28%.", "The integral of the spin density's size, which is 1.80 μB per atom, changes by −1.53% when squeezed and by +1.50% when stretched, so d ln m/d ln V is 0.76. The net moment changes by −0.113 and +0.103 μB per formula unit."]}, "run_times": {"this_property": ["r²SCAN relaxation in a fixed cell, 5 runs (12 atoms, 500 k-points, spin-polarised): from 15 s (2 steps) to 37 s (3 steps) on 16 vCPUs, summing to 1.9 min."]}}